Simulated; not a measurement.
{"formula": "Co2Al5", "space_group": "P6_3/mmc", "property": "dilute substitutional solute", "of": {"solute": "Cu"}, "method": {"name": "r²SCAN supercell, relaxed in a fixed cell and corrected for its strain", "program": "dft", "known_error": "In pure non-magnetic metals, plain r²SCAN missed 22 measured heats of solution by 0.13 eV on average and up to 0.5, 32 changes of volume by 0.6 Å³ and up to 3.8, with transition metals' the worst, and 18 bindings with a vacancy by 0.07 eV and up to 0.2, and all three heats at saturation were 0.3 to 0.7 eV too high; no compound was checked."}, "notes": ["One atom of Cu took the place of one of Co or Al in a supercell of 84 atoms that repeats every 10.7 Å, and the atoms were relaxed in the fixed cell. Each of five unlike sites was calculated.", "An element's sites are numbered in the order in which the structure lists them."], "structure": {"cell": {"a": 7.613, "c": 7.52}, "sites": [["Co", "2c", "1/3", "2/3", 0.25], ["Co", "6h", 0.8731, 0.7462, 0.25], ["Al", "2a", 0, 0, 0], ["Al", "6h", 0.5318, 0.0636, 0.25], ["Al", "12k", 0.1938, 0.3876, 0.061]], "relaxed_in": "r²SCAN", "starting_structure": "a measured one from the Crystallography Open Database"}, "values": {"replaces": "Co", "site": ["Co", "6h", 0.8731, 0.7462, 0.25], "heat_of_solution_from_its_element_eV": -0.2, "chemical_potential_of_the_replaced_atom_for_that_heat_from_its_element_eV": -1.24, "heat_of_solution_at_saturation_eV": 0.29, "change_of_volume_Å3_per_solute_atom": 3.4}, "ground_state": {"method": "r²SCAN", "program": "dft", "energy_above_hull_meV_per_atom": 0, "magnetic_order": "none"}, "notes_on_the_results": {"notes": ["Its heat of solution on Co2 is −0.20 eV, counted from fcc Cu (space group Fm-3m), so dissolving it gives off heat. That is for the growth of the host that favours the solute most, with a chemical potential, counted from the element at 0 K, of −1.24 eV for Co, in equilibrium with solid CoAl₃ (structure by analogy). The heat would be −0.19 eV on Co1, 0.53 eV on Al1, 0.55 eV on Al3 and 0.61 eV on Al2, in the growth that favours each. So those differences needn't be site preferences. The Cu prefers the site of Co2 to that of Al1 by 0.89 eV where the host is grown poorest in Co, and the site of Co2 to that of Al1 by 0.32 eV where it is poorest in Al. At saturation the heat on Co2 is 0.29 eV, with chemical potentials, counted from the elements at 0 K, of −0.49 eV for Cu and −1.24 eV for Co, in equilibrium with solid CoAl₃ (structure by analogy) and solid CuAl₂ from the Materials Project. That heat depends on how stable solid CoAl₃ really is, for which only a predicted structure was used. The higher the heat at saturation, the less dissolves.", "With the Cu on Co2, relaxing moves the nearest atoms: 10 Al by 0.06 Å outwards on average. The Cu ends 0.08 Å off the site, and as nearest neighbours has 10 Al at 2.49 to 2.72 Å and 2 Co at 2.81 Å. By the cell's stress and the host's bulk modulus, each atom of Cu would swell the crystal by 3.4 Å³, or 25% of a mean atom's volume. The Cu has next to no moment.", "On Co1 the Cu would change the volume by +2.8 Å³, and has 9 Al at 2.37 to 2.68 Å. On Al1 it would change the volume by −2.1 Å³, and has 6 Al at 2.52 Å and 6 Co at 2.55 Å. On Al3 it would change the volume by −2.7 Å³, and has 4 Co at 2.40 to 2.78 Å and 7 Al at 2.53 to 2.79 Å. On Al2 it would change the volume by −3.1 Å³, and has 3 Co at 2.49 to 2.70 Å and 10 Al at 2.67 to 2.98 Å.", "No site between the atoms was calculated. Each cell was relaxed again after the Cu had been pushed 0.3 Å off its place, so that no symmetry could hold it. That gained no more than 0.02 eV. A lower form may still have been missed. Zero-point motion and the entropy of vibrations are left out."]}, "run_times": {"this_property": ["Choice of a supercell: 1 s on 16 vCPUs (AMD EPYC).", "r²SCAN single point, 13 runs: from 33 s (84 atoms, 3×3×3 k-mesh, spin-polarised) to 3.5 min (84 atoms, 175 k-points) on 16 vCPUs (AMD EPYC), summing to 24 min.", "r²SCAN relaxation in a fixed cell, 15 runs (84 atoms, 3×3×3 k-mesh): from 25 s (4 steps) to 1.9 min (5 steps) on 16 vCPUs (AMD EPYC), summing to 18 min.", "Together these used 11 vCPU-hours.", "Its runs, timed or not, include those on the perfect crystal, but not any shared ones behind its elements' energies and its competing phases."]}}